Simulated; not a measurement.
{"fragment": "Al(CH3)2Cl", "formula": "AlC2H6Cl", "covered_by": "(EtCp)*, 4 in the cell, or 2.5 a nm²", "abbreviations": {"EtCp": "ethylcyclopentadienyl, C7H9"}, "face": "RuAl(100)", "about": "Part of a network of reactions for the thermal atomic layer deposition of RuAl on itself. The slab was cut from the crystal at rev-vdW-DF2's lattice (a = 2.993 Å), and is 8.8 Å thick, with its lowest 57% of atoms held and Al outermost. In rev-vdW-DF2 it had the lowest surface energy of 8 endings of 5 low-index faces that aren't polar, each in its smallest cell, at chemical potentials midway between those of the film's equilibria with its two neighbouring solids. In rev-vdW-DF2's tests of this slab with Cl, CO and an adatom, a finer k-mesh than the energies' moved an energy of adsorption by up to 0.02 eV (0.9%), a wider cell (where the site was the same) by 0.02 eV (0.9%), and more held layers by 0.02 eV (1.2%), where the percentages are of those energies' mean size.", "method": "Plane-wave PAW DFT in our DFT code. rev-vdW-DF2 made the structures and vibrations, from starts that learned potentials proposed, and r²SCAN+rVV10, optB88-vdW and RPBE are single points on those structures. optB88-vdW is close kin to rev-vdW-DF2, so their agreement shows little. RPBE has no dispersion, so it binds large fragments too weakly, to the slab and to each other. A star marks what is adsorbed. Energies are electronic, with no zero-point energy unless they say so. PET-MAD ran with D3 dispersion. The slab is Al72Ru54, with its lowest 72 atoms held, in a cell of 1.61 nm² by 30 Å, with a dipole correction. Its k-mesh is 2×2 shifted for structures and 3×3 for energies, which are extrapolated from a Gaussian smearing of 0.2 eV. Each energy had a search for lower electronic states. rev-vdW-DF2's also tested for a magnet, and the other methods have spin only where it found one. In a bond or a structure the slab's atoms are marked (s) and the layer's (l), and z is from the slab's highest atom under the layer alone. Atoms count as bonded within 1.22 times the sum of their covalent radii plus 0.1 Å, and hollows of different stacking aren't told apart. Wavenumbers are with the slab held still, so by the reduced mass the stretch of a bond to one of its atoms is too low, by up to about half where that atom is much the lighter. The layer is held still too, so the stretch of a heavy atom's bond to one of its light atoms can be several times too low. The layer's copies are spectators, and whatever the equation names is added to them. Every structure has that same count, which stay whole on the slab but are arranged anew, and its energy is taken against the layer alone, as its own search arranged it, which needn't be the lowest way. What is added can squeeze the spectators into the rest of a small cell, which can cost more than on a wide face at this coverage. Only a metal atom that is added, bare or in a complex, may bond to spectators, and not if one of its ligands is their like. Any other bond to one counts as another species, and so as another step. Whether such a layer would form, or last at a process's temperature, isn't tested here.", "the_layer_alone_in_rev-vdW-DF2": {"copies_by_their_bonds": {"C to 1 Al": 4}}, "known_errors": ["Against 9 binding energies of H, O and small molecules on Ru, Rh and Ir, derived from measurements, the mean absolute error was 0.33 eV (29% of the mean size) in rev-vdW-DF2, 0.49 (43%) in r²SCAN+rVV10, 0.33 (29%) in optB88-vdW and 0.29 (25%) in RPBE. In rev-vdW-DF2, all of them were too strong. RPBE's error is mostly that of NH₃ and two alkanes, which it binds too weakly or not at all. In rev-vdW-DF2, 7 differences between them of over 0.2 eV (0.61 on average) were 25% off, and 100% had the right sign. So rev-vdW-DF2 missed our pass mark (0.2 eV and 25%, with differences under 50% off and 85% right in sign). Trends between faces are barely tested. No measured case had a halogen, a precursor or a large ligand, or was on Mo or a compound.", "In all 26 whole reactions that were checked against tabulated enthalpies (of metal halides, carbonyls and RuO₄), all four methods put the way from the gaseous precursor to the film too far uphill, by a mean 1.6 to 1.9 eV a molecule (47% to 57% of the mean size). Their spread doesn't show this error, and how it's shared among the steps is unknown.", "That check is of clean faces. Among spectators only two values were checked, water's binding among O on Ru and CO's barrier to burning among O on Rh (with 0.44 of a layer, against the measured 0.5), and the mean absolute error was 0.18 eV (20% of the mean size) in rev-vdW-DF2, 0.33 (37%) in r²SCAN+rVV10, 0.18 (21%) in optB88-vdW and 0.27 (30%) in RPBE. These are too few for a pass.", "A lower arrangement may exist. A fragment that is no step's reactant has seldom had such a start.", "Of 161 random states and tops on covered faces, a search twice as long from another seed found one lower by over 0.1 eV for 29 (18%), by 1.12 eV at most, and only a higher one for 25. It found one for 1 of the 2 that had none.", "In 14 random cases with no spin in the narrower cells, VASP's r²SCAN+rVV10 gave the saddles' heights over their two ends within 0.008 eV of this program's on average (1.0% of their mean size), and 0.04 eV at worst."], "search": "The learned potential PET-MAD relaxed 56 starts, and then 48 changes to the lowest. The starts brought the free molecule down onto the layer or into a hole in it, or took its poses from the clean face, so a lower form may lie behind a barrier. Some were set aside, as two spectators came within bonding distance (1 start); a spectator broke up (1 start); it bonded to a spectator (1 start). Another learned potential relaxed the lowest again. DFT relaxed 6 of the proposed structures.", "reaction": "Al(CH3)2Cl(g) → Al(CH3)2Cl*", "its_energy_eV": {"covered": {"rev-vdW-DF2": -0.83, "signs": "differ, but only by RPBE's"}, "clean": {"rev-vdW-DF2": -1.77, "r²SCAN+rVV10": -1.95, "optB88-vdW": -1.79, "RPBE": -0.88}}, "rise_from_the_clean_face_eV": {"rev-vdW-DF2": 0.94, "signs": "agree"}, "entrance": {"about": "A rough estimate of what it costs to get through the layer. PET-MAD pressed the molecule through the layer onto the slab and lifted it off in several ways, and DFT relaxed only the highest point of the lowest one or two, with the height of its centre held and springs that keep its bonds from stretching far, which can raise it. A point whose layer then moved by over 0.8 Å is passed over, so the easiest way in may be lower. It lay 2.7 Å from the slab. That is no saddle, it includes any rearranging of the layer, and the factor has no entropy. The layer moved by up to 0.7 Å in that relaxation, so a point further in may lie higher.", "above_the_free_molecule_eV": {"rev-vdW-DF2": 0.24, "r²SCAN+rVV10": 0.07, "optB88-vdW": 0.05, "RPBE": 1.95, "range": "1.90 eV, 329% of their mean size (0.19 eV without RPBE)", "signs": "agree"}, "°C": [200, 300, 400], "log10_Boltzmann_factor": {"rev-vdW-DF2": [-2.6, -2.1, -1.8], "r²SCAN+rVV10": [-0.8, -0.6, -0.5], "optB88-vdW": [-0.6, -0.5, -0.4], "RPBE": [-20.7, -17.1, -14.6], "range": [20.1, 16.6, 14.2], "range_without_RPBE": [2.0, 1.6, 1.4]}}, "in_rev-vdW-DF2": {"bonded": "Al to 4 Al and 1 Ru; C to 1 Al; Cl to 1 Al", "bonded_on_the_clean_face": "Al to 4 Al and 1 Ru; C to 1 Al; Cl to 1 Al", "bonds_to_the_slab_Å": {"Al1–Al(s)": [2.58, 2.85, 2.92, 3.11], "Al1–Ru(s)": [2.58], "C6–Al(s)": [2.25], "Cl10–Al(s)": [2.42]}, "own_bonds_Å": {"Al1–C2": 2.0, "Al1–C6": 2.16, "Al1–Cl10": 2.38}, "bader_charge_e": -0.38, "bader_charges_e": {"Al1": 2.05, "C2": -0.68, "C6": -0.87, "Cl10": -0.87}, "work_function_eV": {"the_layer_alone": 3.54, "with_it": 3.71}, "wavenumbers_cm-1": "109 129 155 161 164 181 195 205 242 285 296 344 410 577 586 636 657 680 1182 1199 1388 1398 1406 1415 2904 2929 2979 2986 3038 3049", "to_the_nearest_spectators_Å": ["H7–H(l) 2.01", "Cl10–H(l) 2.61", "Cl10–H(l) 2.70"], "structure_Å": "Al1 0.00 0.00 1.63; C2 -1.10 -0.52 3.21; H3 -2.17 -0.27 3.12; H4 -0.72 0.07 4.06; H5 -1.03 -1.57 3.50; C6 0.36 2.04 2.22; H7 0.45 3.08 1.86; H8 1.34 1.82 2.65; H9 -0.38 2.10 3.03; Cl10 2.16 -0.67 2.36; Ru(s) 0.01 -0.31 -0.94; Al(s) -0.02 -2.60 -0.09; Al(s) 0.03 2.00 0.00; Al(s) 2.28 -0.36 -0.03; Al(s) -2.28 -0.29 -0.17; H(l) -1.25 4.07 2.28; H(l) 3.72 1.42 2.22; H(l) 4.82 -0.90 2.77"}, "notes": ["Some of the clean face's values are from a cell of another width."], "run_times": ["a search for a fragment's layers with the learned potential PET-MAD (302 atoms): 15,722 s on 16 vCPUs (Intel Xeon).", "anneals by molecular dynamics, and relaxations with a learned potential, and not DFT (190 atoms): 72 s on one shared H100.", "relaxations with a learned potential, and not DFT, 2 runs (190 to 200 atoms): 3 to 4 s each on one shared H100.", "rev-vdW-DF2 relaxation of a slab in our DFT code, 11 runs (190 to 200 atoms): 545 to 1,588 s each on 16 vCPUs (AMD EPYC, Intel Xeon).", "rev-vdW-DF2 single point on a slab in our DFT code, with a search for lower electronic states, 6 runs (190 to 200 atoms): 68 to 1,295 s each on 16 vCPUs (AMD EPYC, Intel Xeon).", "a search for a fragment's poses with the learned potential PET-MAD (136 atoms): 870 s on 16 vCPUs (AMD EPYC).", "a search for a fragment's poses among spectators with the learned potential PET-MAD (200 atoms): 4,508 s on 16 vCPUs (Intel Xeon).", "r²SCAN+rVV10 single point on a slab in our DFT code, with a search for lower electronic states, 4 runs (190 to 200 atoms): 278 to 733 s each on 16 vCPUs (AMD EPYC, Intel Xeon).", "optB88-vdW single point on a slab in our DFT code, with a search for lower electronic states, 4 runs (190 to 200 atoms): 79 to 149 s each on 16 vCPUs (AMD EPYC).", "RPBE single point on a slab in our DFT code, with a search for lower electronic states, 4 runs (190 to 200 atoms): 75 to 164 s each on 16 vCPUs (AMD EPYC, Intel Xeon).", "rev-vdW-DF2 force constants of an adsorbate by finite differences in our DFT code, 2 runs (200 atoms): 1,562 to 1,768 s each on 16 vCPUs (Intel Xeon).", "rev-vdW-DF2 relaxation with a molecule's height held in our DFT code, with the learned potential PET-MAD choosing the steps, 2 runs (200 atoms): 194 to 1,268 s each on 16 vCPUs (AMD EPYC, Intel Xeon)."]}